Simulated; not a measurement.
{"formula": "Pd8Sn2Sb", "space_group": "Immm", "property": "plasma frequency and Fermi velocity", "method": {"name": "r²SCAN", "program": "The DFT code and BoltzTraP2 26.3.1", "known_error": "In our tests on 28 metals, its plasma frequencies missed the measured ones by 13% in the median and were mostly too high, most of all in the magnets Fe and FeSn, at 1.7 and 2.6 times the measured."}, "notes": ["BoltzTraP2 interpolated the bands from 1319 irreducible k-points. The sums over the Fermi surface are at 300 K, without spin–orbit coupling. The plasma frequency is Drude's, unscreened. All electrons are taken to have one mean free path λ, which isn't calculated. Correlations that make electrons heavier are left out."], "structure": {"cell": {"a": 4.136, "b": 7.384, "c": 12.146}, "sites": [["Pd", "4g", 0, 0.2921, 0], ["Pd", "4i", 0, 0, 0.1527], ["Pd", "8l", 0, 0.2355, 0.3382], ["Sn", "4j", 0.5, 0, 0.3212], ["Sb", "2b", 0, 0.5, 0.5]], "relaxed_in": "r²SCAN", "starting_structure": "a calculated one from the Alexandria database"}, "values": {"plasma_frequency_eV": 4.43, "rms_fermi_velocity_1e5_m_per_s": 5.73, "resistivity_times_mean_free_path_1e-16_ohm_m2": 15.9, "lowest_plasma_frequency_eV": 3.95, "highest_plasma_frequency_eV": 4.7, "resistivity_times_mean_free_path_along_best_axis_1e-16_ohm_m2": 14.1, "resistivity_times_mean_free_path_along_worst_axis_1e-16_ohm_m2": 18.1}, "ground_state": {"method": "r²SCAN", "program": "dft", "energy_above_hull_meV_per_atom": 39, "magnetic_order": "none"}, "notes_on_the_results": {"notes": ["The plasma frequency is 4.70 eV along b, 4.60 along c and 3.95 along a, with a root mean square of 4.43. On their own k-mesh, these sums have 0.39 states per eV and atom at the Fermi level.", "The resistivity times λ is 14.1 × 10⁻¹⁶ Ω m² along b, 16.1 along c and 18.1 along a, with a harmonic mean of 15.9."]}, "run_times": {"this_property": ["r²SCAN single point with band energies, 8 runs (11 atoms, 240 k-points): from 7 s (bands at 77 k-points) to 77 s (bands at 660 k-points) on 16 vCPUs, summing to 3.8 min.", "BoltzTraP2, band interpolation and Boltzmann transport, 4 runs (11 atoms, 6 bands): from 7 s (77 irreducible k-points) to 15 s (1,319 irreducible k-points) on 4 vCPUs (AMD EPYC), summing to 41 s.", "Together these used 64 vCPU-minutes."]}}